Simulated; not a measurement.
{"formula": "Ca2Ta2O7", "space_group": "C2/m", "property": "point defect", "of": {"defect": "N on O's site", "site": ["O", "2c", 0, 0, 0.5]}, "method": {"name": "r²SCAN supercell at one k-point, searched from several starting structures in PBEsol, relaxed in VASP, given its energies by single points in our DFT code, corrected for its size, and set against HSE06's band edges", "program": "VASP 6.6.1 for the supercells' structures, with our DFT code for their energies, our DFT code for the band edges and the permittivity, and pydefect 0.10.1 for the correction", "known_error": "Twenty-four acceptors' levels were 0.26 eV from measured ones on average, and mostly too deep; formation energies were 0.5 eV off for Schottky and Frenkel pairs, nearly all in halides, and a like calculation of neutral oxygen vacancies was 0.8 eV off. All those tests but the oxygen vacancies' had VASP's energies for the supercells, and not our DFT code's. The cells weren't relaxed again in our DFT code, which would usually change the energies only slightly. A capture's relaxation and emission peak are more sensitive to that."}, "notes": ["The remaining notes are on the crystal's structure and ground state.", "In a wide-gap oxide of Ti, V, Nb, Ta, Mo or W, the gap in r²SCAN is typically 0 to 15% below the measured edge of absorption, by our tests."], "caution": "Some of these results are doubtful; see the notes after them.", "values": {"host_band_gap_eV": 6.25, "stable_charges": null, "transition_levels": [{"charges": "+3/+2", "above_valence_band_eV": null, "below_conduction_band_eV": null}, {"charges": "+2/0", "above_valence_band_eV": null, "below_conduction_band_eV": null}, {"charges": "0/-1", "above_valence_band_eV": 2.3, "below_conduction_band_eV": 3.95}], "formation_energy_with_fermi_level_at_valence_band_top_eV": {"+3": null, "+2": null, "+1": null, "0": 2.44, "-1": 4.74}, "formation_energy_with_fermi_level_in_mid_gap_eV": 1.61, "growth_for_these_energies": {"favours_the_defect": "most", "chemical_potentials_from_elements_at_0_K_eV": {"N": -1.03, "O": -3.87}, "in_equilibrium_with": ["the phases into which the crystal would decompose, in its place", "N₂ gas at 1000 K and 1 bar", "solid Ca₅Ta₄O₁₅ (structure by analogy)", "solid CaTa₂O₆ from the Materials Project", "solid TaN from the Materials Project"]}, "unpaired_electrons": {"+3": null, "+2": null, "0": 1, "-1": 0}, "capture_of_a_carrier": {"charge_before": 0, "captures": "electron", "zero_phonon_line_eV": 3.95, "relaxation_energy_eV": null, "mean_phonon_energy_meV": null, "huang_rhys_factor": null, "classical_barrier_to_nonradiative_capture_eV": null, "emission_peak_if_radiative_eV": null, "emission_width_at_300_K_eV": null}}, "structure": {"cell": {"a": 6.709, "b": 9.698, "c": 5.514, "beta": 100.68}, "sites": [["Ca", "4g", 0, 0.3122, 0], ["Ta", "4i", 0.255, 0, 0.3906], ["O", "2c", 0, 0, 0.5], ["O", "4i", 0.4345, 0, 0.707], ["O", "8j", 0.2265, 0.1588, 0.2055]], "relaxed_in": "r²SCAN", "starting_structure": "a calculated one from the Alexandria database"}, "ground_state": {"method": "r²SCAN", "program": "our DFT code", "energy_above_hull_meV_per_atom": 58, "magnetic_order": "none"}, "notes_on_the_results": {"notes": ["Charges from +3 to −1 were calculated, in a supercell of 66 atoms whose images lie 9.7 Å apart. There, at one mean-value k-point, away from Γ, VASP relaxed 21 defect structures with PBEsol, and then, with r²SCAN, the best at each charge that the defect held. A relaxation stops, often at its first step in the second functional, once it is predicted to gain under 4 meV more in the first or 8 meV in the second, and that gain is counted. One that runs out of steps may have up to 50 meV left. The size correction (after Kumagai and Oba) uses a static permittivity of 6.7 to 14.2 by axis. Of three sites it is on the one that is lowest at a charge of −1, by 0.01 and 0.73 eV in PBEsol. Its other charges were started only there, and on another site its levels may differ.", "Aligned by the mean electrostatic potential, HSE06's valence-band top lies 0.72 eV below r²SCAN's, and its conduction-band bottom 0.41 eV above r²SCAN's, whose gap is 5.12 eV with the supercell's settings. These values leave out spin–orbit coupling, which narrows the ground state's gap by 0.05 eV. Unless it is said below, a deep level stays put while those edges move, so its depth changes by that edge's shift.", "The formation energies and levels are from single points in our DFT code with r²SCAN, at the same k-point, on the structures that VASP relaxed: the perfect cell's and the defect's at charges of +3, +2, +1, 0 and −1. The elements' energies are our DFT code's too, as the chemical potentials are. The structures, the spins, the orbitals that decide which states count and the relaxation that follows a capture are VASP's. So are r²SCAN's own gap and band edges above, and the energy by which the perfect crystal traps a carrier, which therefore compares only roughly with the energies here.", "A charge between +2 and 0 may be stable too.", "At a charge of −1, it has 2 Ta at 1.87 Å, where O had 2 Ta at 1.92 Å. At a charge of 0, with one unpaired electron and 63% of the atoms' spin on one N, it has 2 Ta at 1.97 Å, where O had 2 Ta at 1.92 Å. At a charge of +2, with one unpaired electron and 85% of the atoms' spin on one N and one O, it has 1 O at 1.35 Å and 1 Ta at 2.04 Å, where O had 2 Ta at 1.92 Å (of which 1 Ta is now 2.20 Å away), and lies 0.5 Å off the site, and one O atom has moved 1.3 Å towards the defect's site. At a charge of +3, it has 1 O at 1.26 Å, where O had 2 Ta at 1.92 Å (of which 2 Ta are now 2.12 to 2.28 Å away), and lies 0.5 Å off the site, and one O atom has moved 1.4 Å towards the defect's site.", "These energies put the crystal 49 meV per atom above its competing phases of other formulas, so it is taken as level with them, which narrows the chemical potentials' range or fixes them.", "At a charge of 0 the defect can capture an electron from the conduction-band bottom, which frees 3.95 eV. The energy that the atoms then give to phonons is too sensitive to the small forces that were left on the initial structure, so it isn't given, and nor is what follows from it. Any error in HSE06's gap passes into these energies. The electron is taken from its band's edge, though by this method it first traps itself in this crystal, by 0.74 eV, which would lower the zero-phonon line by as much.", "N₂ and O₂ are taken as no richer than at 1000 K and 1 bar, and all else is at 0 K. With the Fermi level near enough to the valence-band top, or less than 1.51 eV below the conduction-band bottom, its energy is below zero, so it would form until it had pushed the Fermi level back.", "The size correction reaches 1.8 eV, so the energy at a charge of +3 is less sure. By this method, the last hole at a charge of +3 is bound hardly more deeply, if at all, than one that traps itself in the perfect crystal, which gains 0.75 eV with its self-interaction avoided. So it may belong or pass to the host, and that charge may not be stable. Only the nearest neighbours are listed, so longer bonds may be left out. In such a compound of Ta, HSE06's gap may be too wide as well as too narrow, and the levels' depths err with it. The edges' error also passes into the formation energies of charged states, and of those with a shallow or localised carrier.", "With two or more holes, this defect may have a lower structure than the search found, since the atoms around it can then bond or move in more ways than were tried. So the values that this is likeliest to change aren't given, and the others are for the structures that were found.", "The remaining notes are on the crystal's structure and ground state.", "The crystal lies 58 meV per atom above another structure of this formula, one built by analogy with a form of Ca₂Nb₂O₇, in space group P2_1.", "Another structure of this formula, a measured one (COD 1001177) in space group Fd-3m, lies 42 meV per atom below the crystal."]}, "run_times": {"this_property": ["Our DFT code, r²SCAN single point (11 atoms, 60 k-points): 6 s on 4 vCPUs (AMD EPYC).", "Our DFT code, HSE06 single point with band energies (11 atoms, 30 k-points, bands at 7 k-points): 57 s on 16 vCPUs (AMD EPYC).", "Our DFT code, r²SCAN single point with band energies (11 atoms, 135 k-points, bands at 4 k-points): 7 s on 4 vCPUs (AMD EPYC).", "Our DFT code, r²SCAN DFPT Γ-point phonons, permittivity and Born charges with their ground state (11 atoms, 60 k-points, further k-points of its own for the field's response): 20 s on 16 vCPUs (AMD EPYC).", "pydefect, finite-size charge corrections, 25 runs: 2 to 4 s each on 4 vCPUs (AMD EPYC), summing to 69 s.", "Our DFT code, r²SCAN single point, 6 runs (66 atoms, 1 k-point): from 32 s to 99 s (spin-polarised, charged cell) on 4 vCPUs (Intel Xeon), summing to 6.8 min.", "Its runs, timed or not, include those on the perfect crystal, and any on an element, but not those behind its hull of competing phases."]}}